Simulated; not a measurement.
{"formula": "RaSr2Sb2", "space_group": "P-3m1", "property": "refractive index and optical absorption", "method": {"name": "r²SCAN+rVV10 by independent particles, moved to HSE06's gap, without excitons, local fields, phonons or spin–orbit coupling", "program": "dft", "known_error": "In our tests on 54 crystals with direct gaps over 1.2 eV, it missed the refractive index measured below the gap by 3% on average, while Abbe numbers were about a quarter too high, and absorption near the edge was often only half the measured."}, "notes": ["If p, d or f levels of Sb form a band edge, spin–orbit coupling mixes them, which can shrink the spread between polarisations.", "The onsets share the error of HSE06's gap. In our tests on 150 semiconductors to which it gave 1 to 4 eV, HSE06 missed the measured gap by 0.3 eV on average, and was up to about 1 eV too narrow in ionic ones.", "The remaining notes are on the crystal's structure and ground state.", "Nearly all the compounds of Ra from which the hull is built are copies of like elements' compounds, so a missing competing phase is likelier than usual.", "The gap in r²SCAN+rVV10 is typically 20 to 30% too narrow, by our tests."], "caution": "Some of these results are doubtful; see the notes after them.", "values": {"refractive_index_at_long_wavelengths": 2.63, "electronic_permittivity": 6.89, "refractive_index_at_589_nm": 3.32, "refractive_index_at_589_nm_by_polarisation": {"across c": 3.35, "along c": 3.26}, "birefringence_at_long_wavelengths": 0.04, "birefringence_at_589_nm": 0.085, "abbe_number": null, "onset_of_direct_absorption_at_1_per_μm_eV": 2.05, "onset_above_band_gap_eV": 0.2, "onset_of_direct_absorption_at_10_per_μm_eV": 2.43, "direct_absorption_at_589_nm_per_μm": 3.1, "efficiency_of_an_ideal_solar_cell_0.5_μm_thick_by_direct_absorption_percent": 18.9}, "structure": {"cell": {"a": 5.447, "c": 8.529}, "sites": [["Ra", "1a", 0, 0, 0], ["Sr", "2d", "1/3", "2/3", 0.3556], ["Sb", "2d", "1/3", "2/3", 0.7557]], "relaxed_in": "r²SCAN+rVV10", "starting_structure": "a guess, made by putting other elements into another crystal's structure, with its cell estimated from like compounds, by learned potentials and a fit to DFT's volumes"}, "ground_state": {"method": "r²SCAN+rVV10", "program": "dft", "energy_above_hull_meV_per_atom": 0, "magnetic_order": "none"}, "notes_on_the_results": {"notes": ["Every transition is moved up by 0.33 eV, which makes the least direct gap 2.05 eV, as in HSE06. The band gap in HSE06 is 1.86 eV, and without phonons nothing is absorbed between the two.", "The transition across r²SCAN+rVV10's least direct gap, at M, is allowed: its Kane energy 2|p|²/m is 1.15 eV, as a mean over polarisations (1.7 across c and 0.00 along c).", "Some polarisation reaches 1 per μm at 2.05 eV, and at 2.29 eV all of them do, a spread of 0.24 eV. By axis, it is first reached at 2.05 eV across c and 2.29 eV along c.", "Up to 9 eV, the mean ε₂, smoothed by 0.1 eV, has peaks of 11 at 3.3 eV and 7.5 at 5.3 eV.", "Light of 589 nm lies above the direct gap, so the index there is the real part of a complex one, which we haven't tested and which can change fast with the wavelength. The mean index rises by 0.4599 from 656 to 486 nm, for an Abbe number of 5.0, which doesn't count, since the crystal absorbs at or near those wavelengths.", "Sunlight (AM1.5G) offers 18.1 mA/cm² above the band gap of 1.86 eV, of which a film 500 nm thick on a mirror, with no reflection at its front, absorbs 13.2 by direct transitions. With only the radiative loss of a perfect absorber with that gap, a film's efficiency would be 18.9%.", "Spin–orbit coupling, which is left out, narrows the least direct gap by 0.06 eV, and may move the onsets by as much."]}, "run_times": {"this_property": ["HSE06 single point with band energies (5 atoms, 75 k-points, bands at 6 k-points): 21 s on 16 vCPUs (AMD EPYC).", "r²SCAN+rVV10 single point with independent-particle optics, 2 runs (5 atoms, 100 k-points): 24 s (1 k-point for the optics, 28 empty bands) and 4.4 min (52 empty bands, k·p interpolation between the k-points) on 4 vCPUs (Intel Xeon).", "Together these used 25 vCPU-minutes."]}}